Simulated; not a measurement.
{"formula": "InAsO3", "space_group": "R3m", "property": "phonon spectrum", "method": {"name": "harmonic phonons by finite displacements in r²SCAN", "program": "The DFT code for the forces and phonopy 4.13 for the interpolation, with our own scripts for the force constants and sums", "known_error": "In our tests of r²SCAN on insulators without moments, the highest optical frequency at Γ, without any longitudinal shift, was typically 1.3% from the measured one (91 crystals) and the entropy at 298 K 1.2% (62), with nine in ten within about 6 and 4%, but one soft polar mode was 30% too low."}, "notes": ["The force constants are from frozen waves at 8 distinct wavevectors, on a superlattice that is at least 14 Å across.", "The LO–TO splitting is from Born charges and ε∞ found by perturbation theory with r²SCAN.", "The sums over the modes are given whether or not the crystal survives to each temperature, and leave out anharmonicity and thermal expansion.", "An instability between the calculated wavevectors could be missed, as could a weak one to a uniform strain.", "The Debye temperature is that of a Debye spectrum with the same mean frequency, and can lie far from the usual one, which rests on the sound waves.", "The dispersion's lines are in the reciprocal axes of the conventional cell, and run from Γ up to the wave that doubles the primitive cell. A point with * is interpolated, which is least sure for the lowest branches, and can make a real mode imaginary. At ζ = 0 the longitudinal modes have their shift for that direction.", "Wavevectors q are in the reciprocal axes of the conventional cell.", "The remaining notes are on the crystal's structure and ground state.", "The gap in r²SCAN is typically 20 to 30% too narrow, by our tests."], "values": {"has_imaginary_modes": false, "highest_frequency_cm-1": 786, "optical_frequencies_at_gamma_cm-1": [145, 169, 169, 221, 293, 293, 461, 461, 515, 610, 610, 759], "frequencies_at_zone_boundary_cm-1": {"q = (1/2, 0, 1/2)": [53, 64, 141, 142, 172, 178, 224, 299, 306, 452, 458, 544, 608, 707, 757], "q = (0, 1/2, 1)": [53, 97, 131, 134, 172, 182, 243, 288, 320, 417, 443, 574, 610, 677, 766], "q = (0, 0, 3/2)": [66, 69, 69, 143, 178, 178, 260, 302, 302, 403, 403, 602, 602, 602, 786]}, "dispersion_cm-1": {"(ζ, 0, 0)": {"ζ = 0": [0, 0, 0, 145, 169, 177, 221, 293, 339, 461, 465, 515, 610, 733, 759], "ζ = 3/8*": [45, 52, 122, 149, 167, 174, 227, 300, 325, 441, 451, 546, 608, 716, 764], "ζ = 3/4": [64, 91, 113, 115, 179, 185, 244, 301, 306, 421, 428, 587, 604, 647, 777], "ζ = 9/8*": [63, 74, 99, 127, 178, 179, 249, 296, 306, 417, 423, 596, 607, 622, 780], "ζ = 3/2": [53, 97, 131, 134, 172, 182, 243, 288, 320, 417, 443, 574, 610, 677, 766]}, "(ζ, ζ, 0)": {"ζ = 0": [0, 0, 0, 145, 169, 177, 221, 293, 339, 461, 465, 515, 610, 733, 759], "ζ = 1/6*": [37, 48, 98, 149, 171, 172, 225, 298, 330, 447, 456, 536, 610, 724, 760], "ζ = 1/4": [57, 69, 128, 142, 172, 174, 230, 304, 320, 434, 452, 551, 610, 713, 761], "ζ = 1/3*": [75, 84, 122, 144, 171, 179, 236, 306, 312, 423, 448, 563, 610, 697, 763], "ζ = 1/2": [53, 97, 131, 134, 172, 182, 243, 288, 320, 417, 443, 574, 610, 677, 766]}, "(0, 0, ζ)": {"ζ = 0": [0, 0, 0, 145, 169, 169, 248, 293, 293, 461, 461, 610, 610, 621, 760], "ζ = 3/8*": [33, 33, 64, 136, 170, 170, 246, 295, 295, 454, 454, 611, 611, 618, 765], "ζ = 3/4*": [56, 56, 114, 114, 174, 174, 246, 298, 298, 434, 434, 609, 609, 612, 776], "ζ = 9/8*": [66, 66, 83, 136, 178, 178, 254, 301, 301, 412, 412, 604, 604, 606, 783], "ζ = 3/2": [66, 69, 69, 143, 178, 178, 260, 302, 302, 403, 403, 602, 602, 602, 786]}}, "density_of_states": {"bin_width_cm-1": 40, "percent_of_modes": [1, 10, 7, 9, 13, 4, 2, 12, 1, 0, 7, 6, 0, 2, 4, 7, 2, 4, 1, 5]}, "mean_frequency_cm-1": 339, "mean_frequency_by_element_cm-1": {"In": 167, "As": 231, "O": 432}, "debye_temperature_of_the_mean_frequency_K": 650, "widest_gap_cm-1": 64, "branch_groups": [{"branches": 4, "range_cm-1": [0, 150], "kinetic_energy_percent": {"O": 36, "As": 34, "In": 30}}, {"branches": 2, "range_cm-1": [166, 186], "kinetic_energy_percent": {"In": 57, "As": 25, "O": 18}}, {"branches": 1, "range_cm-1": [221, 260], "kinetic_energy_percent": {"In": 44, "As": 41, "O": 15}}, {"branches": 2, "range_cm-1": [288, 339], "kinetic_energy_percent": {"O": 91}}, {"branches": 2, "range_cm-1": [403, 465], "kinetic_energy_percent": {"O": 83, "As": 12}}, {"branches": 3, "range_cm-1": [515, 733], "kinetic_energy_percent": {"O": 87, "As": 12}}, {"branches": 1, "range_cm-1": [757, 786], "kinetic_energy_percent": {"O": 95}}], "zero_point_energy_meV_per_atom": 63.0, "vibrational_free_energy_meV_per_atom": {"50 K": 63, "100 K": 60, "200 K": 48, "298 K": 29, "600 K": -68, "1000 K": -252}, "vibrational_entropy_J_per_K_mol_atoms": {"50 K": 2.4, "100 K": 7.0, "200 K": 15.7, "298 K": 22.8, "600 K": 37.8, "1000 K": 50.0}, "isochoric_heat_capacity_J_per_K_mol_atoms": {"50 K": 4.4, "100 K": 9.4, "200 K": 15.8, "298 K": 19.3, "600 K": 23.2, "1000 K": 24.3}, "isochoric_specific_heat_at_298_K_J_per_g_K": 0.407, "mean_on_site_force_constant_N_per_m": {"In": 258, "As": 385, "O": 219}, "rms_displacement_along_one_axis_at_298_K_Å": {"In": 0.085, "As": 0.097, "O": 0.112}, "rms_displacement_along_one_axis_at_0_K_Å": {"In": 0.036, "As": 0.042, "O": 0.062}, "rms_displacement_by_axis_at_298_K_Å": {"In": {"c": 0.088, "perpendicular to c": 0.084}, "As": {"c": 0.087, "perpendicular to c": 0.102}, "O": {"c": 0.103, "perpendicular to c": 0.117}}}, "structure": {"cell": {"a": 5.813, "c": 7.986}, "sites": [["In", "3a", 0, 0, 0], ["As", "3a", 0, 0, 0.3554], ["O", "9b", 0.1885, 0.8115, 0.8898]], "relaxed_in": "r²SCAN", "starting_structure": "a calculated one from the Alexandria database"}, "ground_state": {"method": "r²SCAN", "program": "dft", "energy_above_hull_meV_per_atom": 39, "magnetic_order": "none"}, "notes_on_the_results": {"notes": ["The optical frequencies at Γ are without the shift of the longitudinal modes, which takes none above the highest.", "The zone's boundary is listed only where a wave doubles the cell. The softest mode there has 49% of its kinetic energy on In, 32% on As and 19% on O, and moves the atoms mostly perpendicular to c. O moves furthest."]}, "run_times": {"this_property": ["r²SCAN single point, 31 runs: from 8 s (5 atoms, 256 k-points) to 23 s (10 atoms, 128 k-points) on 4 vCPUs (AMD EPYC), summing to 9.1 min.", "r²SCAN single point, 34 runs (20 atoms, 64 k-points): 9 to 20 s each on 16 vCPUs (AMD EPYC), summing to 7.3 min.", "r²SCAN DFPT permittivity and Born charges with their ground state (5 atoms, 112 k-points, further k-points of its own for the field's response): 11 s on 4 vCPUs (AMD EPYC).", "phonopy, phonon spectrum and thermal properties from given force constants (5 atoms): 2 s on 4 vCPUs (AMD EPYC).", "phonopy, phonon density of states from given force constants (5 atoms): 1 s on 4 vCPUs (AMD EPYC).", "phonopy, phonon dispersion from given force constants (5 atoms): 2 s on 4 vCPUs (AMD EPYC).", "Together these used 2.6 vCPU-hours."]}}